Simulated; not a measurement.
{"formula": "BaSr2Pd9", "space_group": "R-3m", "property": "plasma frequency and Fermi velocity", "method": {"name": "r²SCAN", "program": "The DFT code and BoltzTraP2 26.3.1", "known_error": "In our tests on 28 metals, its plasma frequencies missed the measured ones by 13% in the median and were mostly too high, most of all in the magnets Fe and FeSn, at 1.7 and 2.6 times the measured."}, "notes": ["BoltzTraP2 interpolated the bands from 663 irreducible k-points. The sums over the Fermi surface are at 300 K, without spin–orbit coupling. The plasma frequency is Drude's, unscreened. All electrons are taken to have one mean free path λ, which isn't calculated. Correlations that make electrons heavier are left out."], "values": {"plasma_frequency_eV": 2.54, "rms_fermi_velocity_1e5_m_per_s": 2.3, "resistivity_times_mean_free_path_1e-16_ohm_m2": 20.7, "lowest_plasma_frequency_eV": 1.87, "highest_plasma_frequency_eV": 2.82, "resistivity_times_mean_free_path_along_best_axis_1e-16_ohm_m2": 16.5, "resistivity_times_mean_free_path_along_worst_axis_1e-16_ohm_m2": 41.9}, "structure": {"cell": {"a": 5.518, "c": 26.879}, "sites": [["Ba", "3a", 0, 0, 0], ["Sr", "6c", 0, 0, 0.14], ["Pd", "3b", 0, 0, 0.5], ["Pd", "6c", 0, 0, 0.3323], ["Pd", "18h", 0.1661, 0.8339, 0.2494]], "relaxed_in": "r²SCAN", "starting_structure": "a calculated one from the Alexandria database"}, "ground_state": {"method": "r²SCAN", "program": "dft", "energy_above_hull_meV_per_atom": 0, "magnetic_order": "none"}, "notes_on_the_results": {"notes": ["The plasma frequency is 2.82 eV in the ab plane and 1.87 along c, with a root mean square of 2.54. On their own k-mesh, these sums have 0.92 states per eV and atom at the Fermi level.", "The resistivity times λ is 16.5 × 10⁻¹⁶ Ω m² in the ab plane and 41.9 along c, with a harmonic mean of 20.7."]}, "run_times": {"this_property": ["r²SCAN single point with band energies (12 atoms, 196 k-points, bands at 42 k-points): 53 s on 4 vCPUs (Intel Xeon).", "r²SCAN single point with band energies, 6 runs (12 atoms, 196 k-points): from 15 s (bands at 98 k-points) to 67 s (bands at 320 k-points) on 16 vCPUs (Intel Xeon), summing to 3.9 min.", "BoltzTraP2, band interpolation and Boltzmann transport, 4 runs (12 atoms, 7 bands): from 4 s (98 irreducible k-points) to 6 s (266 irreducible k-points) on 4 vCPUs (AMD EPYC), summing to 19 s.", "Together these used 66 vCPU-minutes."]}}